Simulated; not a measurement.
{"formula": "Lu2NCl3", "space_group": "C2/m", "property": "relaxed structure and formation energy", "method": {"name": "r²SCAN+rVV10", "program": "dft"}, "notes": ["The hull is built from a list of measured and predicted phases of these elements, in the same method. Most of those were relaxed by a learned potential and then loosely by DFT, which in a few left the potential's cell as it was.", "A label such as Lu1 counts that element's sites, in the structure's order.", "The formation energy is relative to hcp Lu (ferromagnetic in r²SCAN+rVV10, unlike the real metal; the moments lower that metal by about 25 meV per Lu atom), N₂ molecules and Cl₂ molecules.", "The gap of a halide in r²SCAN+rVV10 is typically 25 to 35% too narrow, by our tests."], "structure": {"cell": {"a": 15.428, "b": 3.699, "c": 10.285, "beta": 120.53}, "sites": [["Lu", "4i", 0.0866, 0, 0.4535], ["Lu", "4i", 0.3632, 0, 0.2066], ["N", "4i", 0.0768, 0, 0.6577], ["Cl", "4i", 0.1629, 0, 0.0164], ["Cl", "4i", 0.2739, 0, 0.3861], ["Cl", "4i", 0.4494, 0, 0.7565]], "relaxed_in": "r²SCAN+rVV10", "before_relaxation": {"source": "a calculated one from the Alexandria database", "space_group": "C2/m", "cell": {"a": 17.258, "b": 3.714, "c": 11.021, "beta": 125.38}, "sites": [["Lu", "4i", 0.0776, 0, 0.461], ["Lu", "4i", 0.3627, 0, 0.2082], ["N", "4i", 0.077, 0, 0.658], ["Cl", "4i", 0.1718, 0, 0.0124], ["Cl", "4i", 0.2881, 0, 0.3853], ["Cl", "4i", 0.4625, 0, 0.7451]]}}, "values": {"formation_energy_eV_per_atom": -2.453, "energy_above_hull_meV_per_atom": 14, "cohesive_energy_eV_per_atom": 5.44, "band_gap_eV": 2.3, "gap_is_direct": false, "least_direct_gap_eV": 2.98, "density_g_per_cm3": 6.18, "volume_Å3_per_atom": 21.07, "magnetic_order": "none", "dimensions_of_bonding": 3, "is_polar": false, "nearest_neighbours_Å": {"Lu–N": 2.17, "Lu–Cl": 2.68}, "neighbours": {"Lu1": "2 N at 2.17 and 2.18 Å (83° apart), 5 Cl (4 at 2.68 and 1 at 3.30 Å) and 1 Lu at 3.26 Å", "Lu2": "2 N at 2.22 Å (113° apart) and 5 Cl (1 at 2.69, 1 at 2.72 and 3 at 2.81 Å)", "N": "4 Lu (1 at 2.17, 1 at 2.18 and 2 at 2.22 Å)", "Cl1": "3 Lu (1 at 2.69 and 2 at 2.81 Å)", "Cl2": "4 Lu (2 at 2.68, 1 at 2.81 and 1 at 3.30 Å)", "Cl3": "3 Lu (2 at 2.68 and 1 at 2.72 Å)"}, "lowest_mixture_of_other_formulas": [{"formula": "LuCl3", "space_group": "R-3", "share_of_atoms": 0.667, "formation_energy_eV_per_atom": -2.621, "structure_is_by_analogy": true}, {"formula": "LuN", "space_group": "Fm-3m", "share_of_atoms": 0.333, "formation_energy_eV_per_atom": -2.157, "structure_is_from": "the Materials Project"}], "energy_above_that_mixture_meV_per_atom": 14}, "notes_on_the_results": {"notes": ["DFT reaches this structure both by itself and after a learned potential has taken the relaxation's first steps. No distortion of lower symmetry was looked for, except any that an order of spins or orbitals brings, so the crystal may be unstable against one.", "Through its 2 N and 5 Cl, Lu1 shares edges with 9 Lu, and a corner with 1 Lu. Through its 2 N and 5 Cl, Lu2 shares edges with 8 Lu, and a corner with 1 Lu.", "The crystal's strongest bonds, judged by their lengths, formed layers before its relaxation, and now form a three-dimensional network. A bond that joins them, Lu–Cl, has shortened from 4.17 to 3.30 Å.", "Another structure of this formula, one built by analogy with a form of Gd₂NCl₃, in space group Pbcn, lies 1 meV per atom above the crystal, which counts as a tie, and its volume is about 3% larger.", "No moments survive from a start with parallel spins.", "The band gap is indirect, from the zone-boundary point k = (0.5, 0.5, −0.5) to the zone-boundary point k = (1, 0, 0). The least direct gap lies at the zone-boundary point k = (1, 0, 0). Here k is in the reciprocal axes of the conventional cell."], "on_the_method": {"known_error": "On compounds with a large volume per atom in our tests, it missed measured formation enthalpies by 0.06 eV per atom and volumes by 1.7% on average. Its competing phases and elements may have used any of our builds. Put on one zero, their energies agreed within 0.13 meV per atom in nine of ten, but about one magnetic run in fifty ended in another state."}}, "run_times": {"relaxation_and_ground_state": ["The learned potential PET-MAD, first guess at the structure, which DFT may not use (12 atoms): 9 s on 4 vCPUs (AMD EPYC).", "r²SCAN+rVV10 single point, 2 runs (12 atoms, 40 k-points, spin-polarised): 24 to 25 s each on 4 vCPUs (Intel Xeon).", "r²SCAN+rVV10 single point (12 atoms, 160 k-points): 5 s on 16 vCPUs (AMD EPYC).", "r²SCAN+rVV10 relaxation (12 atoms, 40 k-points, 7 steps): 10 s on 16 vCPUs (Intel Xeon).", "r²SCAN+rVV10 relaxation, 2 runs (12 atoms, 24 k-points): 25 s (2 steps) and 33 s (6 steps) on 4 vCPUs (Intel Xeon).", "r²SCAN+rVV10 single point with band energies, 2 runs (12 atoms, 40 k-points): 8 s (bands at 47 k-points) and 27 s (bands at 99 k-points) on 16 vCPUs (Intel Xeon).", "r²SCAN+rVV10 single point with band energies (12 atoms, 40 k-points, bands at 15 k-points): 23 s on 4 vCPUs (Intel Xeon).", "Together these used 23 vCPU-minutes."]}}